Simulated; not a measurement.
{"formula": "Zr4PdZn3", "space_group": "P4/mmm", "property": "magnetic moments under pressure", "method": {"name": "r²SCAN, from cells of slightly less and more volume with the shape and atoms relaxed, at 0 K", "program": "dft", "known_error": "In our tests of r²SCAN on three strongly magnetic metals, the net moment's fall with pressure was within 12% of the measured one in two of them, but three times too small in YFe₂, and in 29 crystals whose d ln m/d ln V was 1 or more, another meta-GGA found no magnetic order in half, and typically differed by a factor of two in the rest."}, "caution": "The crystal's structure or ground state is in some doubt; see the notes after the results.", "structure": {"cell": {"a": 3.326, "c": 13.293}, "sites": [["Zr", "2g", 0, 0, 0.1259], ["Zr", "2g", 0, 0, 0.3755], ["Pd", "1c", 0.5, 0.5, 0], ["Zn", "1d", 0.5, 0.5, 0.5], ["Zn", "2h", 0.5, 0.5, 0.2515]], "relaxed_in": "r²SCAN", "starting_structure": "a calculated one from the Alexandria database"}, "values": {"log_moment_slope_with_log_volume": 3.44, "hydrostatic_bulk_modulus_GPa": 121}, "ground_state": {"method": "r²SCAN", "program": "dft", "energy_above_hull_meV_per_atom": 34, "magnetic_order": "ferromagnetic", "kind_of_order_is_decided_in_this_method": false}, "notes_on_the_results": {"notes": ["With 2% less and more volume (steps of 0.02 in ln V), and the shape and atoms relaxed, in the same magnetic order, the pressure changes by +2.51 and −2.31 GPa, which is a bulk modulus of 121 GPa. Each 1% of volume changes a by 0.34% and c by 0.32%.", "The integral of the spin density's size, which is 0.12 μB per atom, changes by −7.40% when squeezed and by +6.35% when stretched, so d ln m/d ln V is 3.44. The net moment changes by −0.052 and +0.042 μB per formula unit.", "The remaining notes are on the crystal's structure and ground state.", "The magnetic order is undecided, since the lowest states are too close to rank with confidence. DFT often gives a metal weak moments that the real one lacks, so this one's may not be real."]}, "run_times": {"this_property": ["r²SCAN relaxation in a fixed cell, 5 runs (8 atoms, 676 k-points, spin-polarised): from 15 s (1 step) to 22 s (3 steps) on 16 vCPUs (AMD EPYC), summing to 97 s."]}}